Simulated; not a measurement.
{"formula": "Sr2DyNbO6", "space_group": "P2_1/c", "property": "dielectric response", "method": {"name": "r²SCAN perturbation theory, at 0 K", "program": "our DFT code", "known_error": "In our tests against measurements, in r²SCAN, electronic permittivities under 5, in transition metals' compounds, were typically 10% off (4 crystals), and static ones from 20 to 40 were 16% off (20, mostly measured at room temperature); in oxides with 4f in the core, three electronic ones were within 7%."}, "notes": ["The indices and the reflectance, at normal incidence, hold well below the gap and above the vibrations, and the polarisability is by Clausius and Mossotti's relation. A single permittivity is a mean over directions, and the single index and the reflectance follow from the mean electronic permittivity. The principal indices are listed lowest first, and the birefringence is their spread.", "Tensors have x along a and y in the plane of a and b, and a Born tensor is that of the atom at its site's listed position, with a row for each direction of the field. An element's sites are numbered in the structure's order.", "The listed frequencies are harmonic, at Γ and transverse, with each degenerate set given once. Stability away from Γ wasn't calculated.", "The remaining notes are on the crystal's structure and ground state.", "Dy is calculated as trivalent, with its 4f electrons held in the core, so their moment and levels are left out. Its PAW file is pslibrary's, regenerated with an added f projector that was set by agreement with VASP.", "The gap in r²SCAN is usually too narrow, but the 4f levels that are left out, above all Pr's and Tb's, can really lie inside a wide gap, and make the real one narrower still."], "values": {"static_permittivity": 31.7, "electronic_permittivity": 4.25, "ionic_permittivity": 27.4, "refractive_index": 2.06, "principal_refractive_indices": [2.056, 2.065, 2.067], "birefringence": 0.01, "reflectance_below_the_gap": 0.12, "electronic_polarisability_Å3_per_formula_unit": 17.5, "static_permittivity_tensor": [[29.1, 0, 0.2], [0, 31.1, 0], [0.2, 0, 34.8]], "electronic_permittivity_tensor": [[4.27, 0, -0.01], [0, 4.26, 0], [-0.01, 0, 4.23]], "born_charges_e": [{"site": "Sr", "mean": 2.47, "tensor": [[2.53, -0.13, -0.07], [-0.15, 2.46, 0.04], [0.03, 0.09, 2.43]]}, {"site": "Dy", "mean": 4.66, "tensor": [[4.64, -0.35, 0.52], [0.26, 4.67, 0.07], [-0.4, 0.17, 4.66]]}, {"site": "Nb", "mean": 6.81, "tensor": [[6.81, -0.26, -0.35], [0.08, 6.8, -0.1], [0.18, -0.13, 6.82]]}, {"site": "O1", "mean": -2.74, "tensor": [[-1.98, -0.02, -0.35], [-0.09, -1.75, 0.12], [-0.32, 0.11, -4.49]]}, {"site": "O2", "mean": -2.73, "tensor": [[-3.36, 1.32, 0.17], [1.31, -3.0, -0.09], [0.21, -0.08, -1.83]]}, {"site": "O3", "mean": -2.74, "tensor": [[-2.92, -1.29, 0.16], [-1.35, -3.45, 0.27], [0.19, 0.29, -1.84]]}], "infrared_active_frequencies_cm-1": [85, 87, 98, 105, 113, 116, 121, 142, 143, 164, 168, 173, 183, 194, 199, 230, 241, 242, 256, 274, 304, 312, 313, 321, 361, 374, 434, 479, 488, 494, 499, 509, 512], "permittivity_that_each_adds": [0.18, 1.03, 0.52, 1.01, 0.0, 0.08, 2.56, 0.7, 0.89, 3.5, 3.09, 4.67, 0.21, 0.89, 0.58, 0.0, 0.19, 0.28, 0.2, 0.9, 0.74, 1.19, 0.78, 1.19, 0.04, 0.02, 0.01, 0.05, 0.54, 0.17, 0.63, 0.54, 0.01], "other_optical_frequencies_cm-1": [105, 111, 118, 126, 141, 152, 155, 164, 179, 228, 272, 281, 342, 370, 402, 413, 419, 447, 544, 547, 553, 694, 770, 784], "highest_polar_longitudinal_frequency_cm-1": 703}, "measured": ["Measured on Sr(Dy0.5Nb0.5)O3 (alloy, P21/c): static permittivity 33 (ceramic, at microwave frequency)."], "structure": {"cell": {"a": 5.806, "b": 5.887, "c": 10.067, "beta": 125.01}, "sites": [["Sr", "4e", 0.2583, 0.0375, 0.7496], ["Dy", "2a", 0, 0, 0], ["Nb", "2d", 0.5, 0, 0.5], ["O", "4e", 0.1837, 0.0243, 0.2654], ["O", "4e", 0.2676, 0.6968, 0.0416], ["O", "4e", 0.351, 0.2253, 0.0453]], "relaxed_in": "r²SCAN", "starting_structure": "a calculated one from the Open Quantum Materials Database"}, "ground_state": {"method": "r²SCAN", "program": "our DFT code", "energy_above_hull_meV_per_atom": 0, "magnetic_order_without_4f_moments": "none"}, "notes_on_the_results": {"notes": ["Of the 27.4 that the ions add to the mean permittivity, 4.67 comes from the vibration at 173 cm⁻¹ (kinetic energy 54% O and 36% Dy), 3.50 from that at 164 cm⁻¹ (51% O, 27% Dy and 14% Nb) and 3.09 from that at 168 cm⁻¹ (55% Dy and 34% O). The lowest vibration that adds 0.1 or more is at 85 cm⁻¹ (42% Dy, 37% Sr and 14% O), and adds 0.18. The polar vibrations' mean frequency, weighted by what each adds and taken over inverse squares, is 159 cm⁻¹.", "The lowest optical vibration's kinetic energy is 42% Dy, 37% Sr and 14% O, and the highest one's 100% O.", "The structure's symmetry forbids piezoelectricity."]}, "run_times": {"this_property": ["Our DFT code, r²SCAN DFPT Γ-point phonons, permittivity and Born charges with their ground state (20 atoms, 36 k-points, 144-point k-mesh for the field's response in a reduced basis): 8.5 min on 16 vCPUs (AMD EPYC)."]}}